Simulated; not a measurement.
{"material": "amorphous SiO₂/largely crystalline HfO₂ with an oxide layer of 50% Ac and 50% Ce, at 3.6×10¹⁴ cations/cm²", "family": "thinner and thicker dipole layers between amorphous silica and largely crystalline hafnia", "design": {"dopant": "Ce", "codopant": "Ac", "share": 50, "cations": 4}, "added_cations_1e14_per_cm2": {"Ac": 1.81, "Ce": 1.81}, "method": "Learned potentials made this structure. NEP89 quenched the two films, and PET-MAD relaxed them, and then, with every mass set to 25 u, melted the middle of the stack at 5000 K, held it at 3200 K for 4.5 ps, cooled it to 1400 K in 9 ps and then to 100 K, and relaxed it. r²SCAN at 500 eV (PAW, Γ point, dipole correction) then relaxed it for up to 12 steps, towards 0.12 eV/Å. Atoms tagged 0 stayed where the potentials put them, and those tagged 2 moved as one body. The undoped stacks' and crystalline oxides' values were calculated beforehand in the DFT code, with the same PAW files. A threshold shift is the vacuum step of a blank, which is the same stack with a layer of HfO₂, less this stack's. The blank's layer has as many cations as this one. What HSE06 adds to the blank is taken from a blank with eight. No cell was tested for whether bonds still join the silica to the hafnia.", "check_against_measurements": "At this dose the method failed its check. With La, Al and Y, mean shifts from the blank were 0.165 V off, where predicting no shift gives 0.166, though the three came out in the measured order. From the stack with no layer, which wasn't the check's zero, they were 0.05 V off. The measured values were interpolated or scaled from other doses, and the other elements and quantities are unchecked at this one. No measured shift was compared for Ac. No measured shift was compared for Ce.", "limits": "There is no silicon channel, gate metal or fixed charge, and the layer was put at the interface by hand. The potentials have no explicit long-range electrostatics. PET-MAD's energies favour large dipoles more than r²SCAN's do, so it probably exaggerates differences between layers. The slab's free faces can set its gap. The melt's height is fixed by an assumed volume for each oxide, which the added thickness mostly repeats.", "note": "This is one small glass. Its step scatters from glass to glass by 0.6 to 1.2 V, depending on the layer, so only the mean of many is a prediction. A state's shares are as the DFT code divides it among the atoms, and another division would give other shares.", "zero_of_the_shifts": "The blank only adds HfO₂ to HfO₂, which should shift nothing, yet its vacuum step lies 0.21 ± 0.05 V from that of the stack with no layer, for an unknown cause. So the zero of these shifts is unsure by about that much, and those from the blank were mostly more negative than the measured ones.", "threshold_shift_of_all_cells_V": {"mean": -0.385, "standard_error": 0.079, "cells": 124, "mean_from_the_stack_with_no_layer": -0.179}, "r2SCAN": {"vacuum_step_hafnia_less_silica_eV": -0.299, "slab_gap_eV": 0.917, "highest_filled_state_shares": {"O": 0.95, "Si": 0.0, "Hf": 0.05, "Ac": 0.0, "Ce": 0.0}, "lowest_empty_state_shares": {"O": 0.03, "Si": 0.0, "Hf": 0.0, "Ac": 0.0, "Ce": 0.96}, "threshold_shift_V": -1.092, "largest_force_left_eV_per_angstrom": 0.071, "dopants": {"Ac": {"effective_coordination_number": 6.22, "oxygen_bond_angstrom": 2.558, "share_of_its_oxygens_on_Si": 0.58, "share_of_its_oxygens_on_Hf": 0.58}, "Ce": {"effective_coordination_number": 3.97, "oxygen_bond_angstrom": 2.159, "share_of_its_oxygens_on_Si": 0.22, "share_of_its_oxygens_on_Hf": 0.89}}, "Si_O_Si_bridges": 42, "oxygens_on_one_Si": 12, "O_O_bonds": 0}, "structure_from_the_learned_potentials": {"cell_angstrom": [10.5, 10.5, 29.0], "elements": "O O O O O O O O O O Si O O Si O Si O Si Si Si O O Si O Si Si O O O O O O O O O Si Si Si Si O O O O Si Si Si Si O O O O O O Si O Si Si Si O Si Si O O O Si O O O O O O O O O Hf O O Hf O O O O Hf Hf O Hf Hf O O O O O O O Hf Hf Hf O O O Hf O O O O Hf O O O O O Hf Hf O O O O Hf O O O Hf Hf O O Hf Hf O O O Hf O Hf O O Hf Hf O Hf O Hf O O O O O O Ac O O Ce Ac O Ce O", "tags": "11111101011001100110110011000111111010000000110010101101010001010100000021221212222211112112111112211221111222121222221121212211222221111121221111111111111", "positions_angstrom": [[4.373, 2.413, 18.287], [8.725, 7.749, 18.621], [9.549, 10.277, 11.255], [1.416, 0.602, 10.403], [10.127, 4.892, 11.397], [0.267, 4.717, 14.036], [4.453, 9.65, 7.195], [8.915, 8.908, 13.299], [8.537, 1.467, 6.746], [8.611, 7.012, 11.204], [3.466, 4.478, 11.588], [7.376, 3.233, 5.433], [0.946, 4.693, 7.435], [3.906, 0.387, 13.578], [5.825, 10.296, 10.868], [6.876, 3.673, 9.357], [5.668, 2.308, 6.958], [5.216, 9.166, 11.89], [1.714, 2.193, 10.774], [7.638, 4.477, 6.474], [7.622, 4.628, 10.448], [6.917, 2.132, 9.956], [7.037, 1.801, 6.219], [3.736, 7.984, 9.254], [0.586, 5.408, 12.65], [10.497, 10.352, 9.958], [4.227, 7.091, 6.847], [0.634, 2.072, 7.027], [2.06, 8.692, 7.328], [0.192, 7.001, 12.776], [4.687, 4.499, 12.641], [3.814, 5.515, 10.363], [8.133, 0.865, 13.443], [0.852, 2.431, 12.174], [6.041, 5.197, 14.88], [10.15, 5.696, 7.459], [9.103, 7.386, 12.741], [1.544, 3.213, 7.764], [5.978, 0.838, 9.606], [6.539, 0.26, 5.842], [0.088, 8.867, 9.161], [5.784, 6.479, 8.824], [7.687, 3.846, 7.972], [4.573, 2.698, 8.084], [7.292, 7.232, 17.993], [4.634, 6.836, 9.94], [0.469, 8.68, 7.579], [9.09, 5.178, 6.334], [5.113, 7.623, 11.28], [5.279, 3.87, 8.999], [3.752, 9.776, 12.374], [10.352, 9.984, 6.803], [4.025, 10.168, 15.03], [9.306, 10.44, 12.856], [9.738, 0.863, 8.934], [1.06, 1.713, 13.661], [5.798, 6.813, 7.217], [8.98, 5.591, 10.474], [4.536, 1.378, 9.04], [9.944, 0.983, 7.333], [3.575, 8.362, 7.665], [5.964, 8.777, 13.259], [6.461, 5.6, 6.388], [3.141, 2.923, 11.18], [6.073, 9.755, 7.058], [7.516, 5.628, 17.74], [9.519, 5.755, 8.952], [6.605, 8.215, 6.906], [3.15, 3.108, 7.424], [6.627, 10.364, 8.474], [1.504, 2.949, 9.352], [10.481, 7.232, 7.062], [4.69, 1.336, 21.749], [4.306, 7.558, 15.892], [1.188, 8.057, 23.139], [1.185, 9.311, 21.556], [7.814, 0.036, 17.609], [6.436, 5.472, 22.038], [6.247, 7.938, 18.959], [1.19, 6.585, 21.751], [6.436, 4.098, 23.509], [8.184, 9.313, 21.556], [9.937, 5.474, 22.039], [4.689, 2.805, 23.14], [8.216, 6.513, 13.749], [1.219, 0.326, 19.161], [3.278, 9.196, 16.627], [1.458, 2.301, 18.832], [8.187, 6.588, 21.749], [6.261, 1.729, 16.002], [2.965, 4.816, 19.863], [1.19, 4.06, 21.559], [9.751, 3.795, 17.945], [6.452, 0.02, 19.838], [4.842, 4.134, 19.375], [1.055, 4.317, 19.216], [4.722, 9.186, 19.44], [2.939, 1.658, 23.566], [2.937, 4.099, 23.517], [3.117, 5.427, 15.208], [6.202, 1.306, 17.935], [9.932, 1.659, 23.566], [2.939, 6.909, 23.567], [7.261, 7.711, 16.42], [0.204, 0.343, 13.577], [7.817, 5.844, 15.556], [2.649, 1.392, 13.736], [6.437, 9.349, 23.514], [8.188, 1.341, 21.74], [4.687, 6.588, 21.747], [9.901, 5.222, 19.99], [9.935, 0.223, 22.04], [8.442, 9.717, 19.282], [6.436, 6.907, 23.566], [9.937, 6.909, 23.565], [4.693, 9.312, 21.554], [4.684, 4.06, 21.558], [2.937, 0.223, 22.039], [9.811, 6.159, 16.245], [8.452, 3.929, 15.387], [1.186, 1.336, 21.756], [0.131, 7.516, 17.527], [4.689, 8.057, 23.138], [9.814, 0.497, 19.975], [2.938, 9.35, 23.508], [8.187, 2.807, 23.135], [8.187, 4.352, 19.263], [4.873, 10.19, 17.656], [8.187, 4.065, 21.553], [6.442, 1.656, 23.563], [8.186, 8.057, 23.14], [9.936, 4.101, 23.51], [6.44, 0.22, 22.038], [1.682, 7.956, 16.357], [3.022, 10.412, 19.918], [10.378, 4.14, 15.926], [3.067, 6.196, 17.112], [1.78, 4.252, 17.105], [1.187, 2.809, 23.143], [6.845, 2.883, 18.996], [2.938, 5.471, 22.043], [9.932, 9.35, 23.511], [0.797, 2.414, 15.12], [2.169, 5.23, 12.271], [2.096, 0.3, 17.246], [5.261, 1.198, 13.381], [6.436, 5.253, 19.981], [6.655, 2.965, 13.858], [0.064, 9.365, 18.326], [3.497, 8.024, 18.345], [4.458, 6.355, 14.063], [6.788, 9.882, 15.134], [4.597, 5.206, 17.755], [2.752, 2.319, 16.853], [1.317, 6.279, 18.412]]}, "structure_after_r2SCAN": {"cell_angstrom": [10.5, 10.5, 29.0], "elements": "O O O O O O O O O O Si O O Si O Si O Si Si Si O O Si O Si Si O O O O O O O O O Si Si Si Si O O O O Si Si Si Si O O O O O O Si O Si Si Si O Si Si O O O Si O O O O O O O O O Hf O O Hf O O O O Hf Hf O Hf Hf O O O O O O O Hf Hf Hf O O O Hf O O O O Hf O O O O O Hf Hf O O O O Hf O O O Hf Hf O O Hf Hf O O O Hf O Hf O O Hf Hf O Hf O Hf O O O O O O Ac O O Ce Ac O Ce O", "tags": "11111101011001100110110011000111111010000000110010101101010001010100000021221212222211112112111112211221111222121222221121212211222221111121221111111111111", "positions_angstrom": [[4.511, 2.329, 18.14], [8.886, 7.712, 18.412], [9.614, 10.264, 11.244], [1.472, 0.565, 10.32], [10.122, 4.817, 11.355], [0.368, 4.6, 13.93], [4.453, 9.65, 7.195], [9.056, 8.841, 13.279], [8.537, 1.467, 6.746], [8.682, 7.015, 11.156], [3.511, 4.412, 11.484], [7.376, 3.233, 5.433], [0.946, 4.693, 7.435], [4.023, 0.358, 13.468], [5.85, 10.24, 10.812], [6.876, 3.673, 9.357], [5.668, 2.308, 6.958], [5.261, 9.104, 11.83], [1.762, 2.143, 10.732], [7.638, 4.477, 6.474], [7.618, 4.632, 10.441], [6.922, 2.13, 9.948], [7.037, 1.801, 6.219], [3.736, 7.984, 9.254], [0.645, 5.324, 12.562], [10.526, 10.347, 9.934], [4.227, 7.091, 6.847], [0.634, 2.072, 7.027], [2.06, 8.692, 7.328], [0.303, 6.929, 12.685], [4.778, 4.469, 12.471], [3.771, 5.478, 10.258], [8.32, 0.822, 13.442], [0.906, 2.355, 12.134], [6.172, 5.136, 14.729], [10.15, 5.696, 7.459], [9.22, 7.335, 12.683], [1.544, 3.213, 7.764], [5.978, 0.838, 9.606], [6.539, 0.26, 5.842], [0.088, 8.867, 9.161], [5.784, 6.479, 8.824], [7.687, 3.846, 7.972], [4.573, 2.698, 8.084], [7.447, 7.154, 17.85], [4.607, 6.8, 9.908], [0.469, 8.68, 7.579], [9.09, 5.178, 6.334], [5.099, 7.546, 11.257], [5.279, 3.87, 8.999], [3.8, 9.712, 12.311], [10.352, 9.984, 6.803], [4.151, 10.145, 14.914], [9.458, 10.37, 12.85], [9.738, 0.863, 8.934], [1.184, 1.628, 13.602], [5.798, 6.813, 7.217], [8.99, 5.571, 10.463], [4.536, 1.378, 9.04], [9.944, 0.983, 7.333], [3.575, 8.362, 7.665], [6.054, 8.687, 13.156], [6.461, 5.6, 6.388], [3.204, 2.847, 11.103], [6.073, 9.755, 7.058], [7.716, 5.557, 17.607], [9.519, 5.755, 8.952], [6.605, 8.215, 6.906], [3.15, 3.108, 7.424], [6.627, 10.364, 8.474], [1.504, 2.949, 9.352], [10.481, 7.232, 7.062], [4.877, 1.289, 21.53], [4.462, 7.505, 15.705], [1.375, 8.01, 22.92], [1.372, 9.264, 21.337], [7.974, -0.012, 17.421], [6.624, 5.426, 21.82], [6.409, 7.839, 18.836], [1.377, 6.539, 21.532], [6.623, 4.051, 23.29], [8.371, 9.266, 21.337], [10.124, 5.428, 21.82], [4.876, 2.759, 22.922], [8.344, 6.421, 13.649], [1.388, 0.246, 18.99], [3.42, 9.114, 16.462], [1.673, 2.233, 18.621], [8.374, 6.542, 21.53], [6.343, 1.675, 15.869], [3.156, 4.772, 19.642], [1.378, 4.013, 21.34], [9.93, 3.664, 17.825], [6.624, -0.042, 19.635], [5.038, 4.076, 19.168], [1.239, 4.264, 19.05], [4.892, 9.107, 19.246], [3.126, 1.611, 23.347], [3.124, 4.052, 23.298], [3.237, 5.406, 14.995], [6.352, 1.242, 17.788], [10.12, 1.612, 23.347], [3.126, 6.863, 23.348], [7.356, 7.617, 16.28], [0.399, 0.214, 13.521], [7.929, 5.756, 15.45], [2.784, 1.386, 13.65], [6.624, 9.303, 23.295], [8.375, 1.294, 21.521], [4.875, 6.541, 21.528], [10.086, 5.199, 19.772], [10.122, 0.176, 21.821], [8.623, 9.665, 19.083], [6.623, 6.86, 23.347], [10.124, 6.862, 23.346], [4.881, 9.265, 21.335], [4.872, 4.014, 21.339], [3.124, 0.177, 21.82], [9.958, 6.065, 16.103], [8.568, 3.845, 15.298], [1.374, 1.289, 21.537], [0.298, 7.434, 17.348], [4.876, 8.01, 22.92], [9.984, 0.47, 19.756], [3.125, 9.303, 23.289], [8.374, 2.76, 22.916], [8.369, 4.264, 19.11], [5.032, 10.11, 17.47], [8.375, 4.018, 21.334], [6.629, 1.609, 23.344], [8.374, 8.011, 22.921], [10.123, 4.054, 23.291], [6.627, 0.174, 21.819], [1.831, 7.886, 16.169], [3.206, 10.356, 19.706], [10.484, 4.047, 15.821], [3.244, 6.117, 16.918], [1.955, 4.163, 16.917], [1.374, 2.762, 22.924], [6.983, 2.835, 18.816], [3.125, 5.424, 21.824], [10.12, 9.304, 23.292], [0.912, 2.308, 15.059], [2.203, 5.12, 12.155], [2.244, 0.235, 17.066], [5.38, 1.135, 13.218], [6.613, 5.199, 19.774], [6.812, 2.905, 13.71], [0.254, 9.279, 18.168], [3.662, 7.932, 18.163], [4.632, 6.329, 13.879], [6.893, 9.836, 15.046], [4.777, 5.095, 17.513], [2.911, 2.238, 16.705], [1.498, 6.198, 18.207]]}, "run_times": ["melt and quench of 2 cells with the learned potential PET-MAD, 64 runs (155 atoms): 1,849 to 4,348 s each on 4 vCPUs (AMD EPYC, Intel Xeon).", "r²SCAN relaxation, 128 runs (155 atoms): 403 to 8,822 s each on 16 vCPUs (AMD EPYC, Intel Xeon).", "HSE06 single point, 4 runs (155 atoms): 722 to 1,228 s each on 16 vCPUs (AMD EPYC, Intel Xeon)."]}